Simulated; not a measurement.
{"formula": "NiMoO4", "space_group": "C2/m", "property": "vacancy", "of": {"defect": "O vacancy", "site": ["O", "8j", 0.1559, 0.3381, 0.5793], "charge": 0}, "method": {"name": "r²SCAN+U (U = 2.4 eV on Ni and 2.7 eV on Mo) supercell, relaxed in a fixed cell", "program": "dft", "known_error": ""}, "notes": ["It is in a ferromagnetic supercell of 120 atoms that repeats every 11.4 Å.", "With a U, the energy of elemental O has a shift that is fitted to measured formation enthalpies.", "In the compound the chemical potential of O is at most its element's, and wherever it is lower, the vacancy costs less by as much.", "Only the neutral defect was calculated, though in a crystal with a gap a charged one may cost less.", "An element's sites are numbered in the order in which the structure lists them.", "The remaining notes are on the crystal's structure and ground state.", "In our tests on oxides of divalent Mn or Ni, the gap in r²SCAN with a U was mostly too narrow, by up to 1.8 eV.", "r²SCAN+U can choose the wrong magnetic order, or give one to a crystal that really has none."], "caution": "The crystal's structure or ground state is in some doubt; see the notes after the results.", "values": {"formation_energy_with_its_atom_put_in_its_element_eV": 3.89, "element_as": "O₂'s fitted energy", "change_of_net_moment_muB": -2.0}, "structure": {"cell": {"a": 9.611, "b": 8.794, "c": 7.649, "beta": 114.04}, "sites": [["Ni", "4g", 0, 0.1856, 0], ["Ni", "4i", 0.1852, 0, 0.3426], ["Mo", "4h", 0, 0.2188, 0.5], ["Mo", "4i", 0.2194, 0, 0.8619], ["O", "4i", 0.1504, 0, 0.0604], ["O", "4i", 0.1529, 0, 0.5888], ["O", "8j", 0.0012, 0.1514, 0.7368], ["O", "8j", 0.1559, 0.3381, 0.5793], ["O", "8j", 0.1612, 0.3443, 0.0783]], "relaxed_in": "r²SCAN+U (U = 2.4 eV on Ni and 2.7 eV on Mo)", "starting_structure": "a calculated one from the Materials Project"}, "ground_state": {"method": "r²SCAN+U", "program": "dft", "energy_above_hull_meV_per_atom": 0, "magnetic_order": "ferromagnetic", "kind_of_order_is_decided_in_this_method": false}, "notes_on_the_results": {"notes": ["Of the sites that DFT relaxed, the cheapest is O4.", "Relaxing moves the nearest atoms: 1 Mo by 0.31 Å outwards; 1 Ni by 0.15 Å outwards. The only distance that shortens by 0.4 Å or more, to under 3.6 Å, is O–O, from 3.95 to 3.43 Å.", "The crystal's gap in r²SCAN+U is 3.13 eV, and the vacancy leaves 2.0 electrons in it, about 0.9 eV above the valence band. Its empty levels lie down to about 0.2 eV under the conduction band.", "Taken as a simple anion's, the vacancy frees two electrons. A U can hold them on single atoms, so relaxations were started with them on chosen atoms, and with none chosen. In the lowest, they go mainly to 1 Mo at 1.7 Å from the empty site. The moment within that atom's sphere is 0.8 μB, against 0.0 in the crystal. Of the three starts, one ended in that state. The start on 1 Mo at 1.7 Å ended with them on 1 Mo at 1.7 Å, 0.08 eV higher, and with a net moment of 42.0 μB in the cell against the lowest's 38.0. The start on 1 Mo at 1.7 Å and 1 Mo at 3.6 Å ended with them on 1 Mo at 1.7 Å, 0.08 eV higher, and with a net moment of 42.0 μB in the cell against the lowest's 38.0. Other placements may be lower.", "A learned potential (PET-OMat) gave DFT its first guesses, and found no other low minimum by pushing the atoms around this vacancy. Also relaxed: O5, 0.10 eV higher (its largest move is O's 0.40 Å and its highest filled level lies about 1.3 eV above the valence band); O3, 0.66 eV higher (its largest move is O's 0.18 Å and its highest filled level lies about 1.4 eV above the valence band); O1, 0.68 eV higher (its largest move is O's 0.15 Å and its highest filled level lies about 1.2 eV above the valence band); O2, 0.70 eV higher.", "The remaining notes are on the crystal's structure and ground state.", "The magnetic order is undecided, since the lowest states are too close to rank with confidence.", "The gap depends on the order: in r²SCAN+U and on the same k-points, another state, with opposed spins and no net moment, has a gap that is 0.14 eV wider."]}, "run_times": {"this_property": ["The learned potential PET-OMat, relaxations of a supercell with a vacancy (119 atoms, 5 defect positions): 4.5 min on 16 vCPUs (AMD EPYC).", "r²SCAN+U single point, 9 runs (spin-polarised): from 14 s (24 atoms, 40 k-points) to 4.5 min (119 atoms, 18 k-points) on 16 vCPUs, summing to 24 min.", "r²SCAN+U relaxation in a fixed cell, 16 runs (8 k-points, spin-polarised): from 3.7 min (119 atoms, 6 steps) to 6.9 min (119 atoms, 8 steps) on 16 vCPUs (AMD EPYC), summing to 81 min.", "Together these used 29 vCPU-hours.", "Its runs, timed or not, include those on the perfect crystal, but not any shared ones behind its element's energy."]}}